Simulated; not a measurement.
{"formula": "Cs2ZnGe3Se8", "space_group": "P2_12_12_1", "property": "the gap and the moments in a hybrid functional", "method": {"name": "a hybrid functional, starting from the crystal as relaxed in r²SCAN+rVV10", "program": "dft", "settings": {"hybrid": "B3LYP"}, "run_in": "B3LYP", "as_run": ["The DFT code calculated the crystal as relaxed in r²SCAN+rVV10, with no atom moved, in B3LYP, which has 20% exact exchange at every range, with parameters fitted to molecules."], "in_general": "Bands and any moments are made self-consistent in the hybrid from the ground state's magnetic order, with atoms held and without spin–orbit coupling. The less a crystal screens, the more exact exchange it needs. In our tests against 125 nonmagnetic solids' measured gaps, HSE06 was mostly nearer where PBE0 gave under 5 eV, which averaged 0.5 too wide. PBE0 was nearer above. Beyond 6.5 eV both fell short. The DFT code gives the levels and the moments, and our own scripts find the band edges among them."}, "notes": ["The DFT code calculated the crystal as relaxed in r²SCAN+rVV10, with no atom moved, in B3LYP, which has 20% exact exchange at every range, with parameters fitted to molecules."], "values": {"band_gap_by_B3LYP_in_eV": 2.64}, "structure": {"cell": {"a": 7.578, "b": 12.493, "c": 17.674}, "sites": [["Cs", "4a", 0.2462, 0.1837, 0.3488], ["Cs", "4a", 0.2475, 0.1213, 0.9472], ["Zn", "4a", 0.0094, 0.9985, 0.6522], ["Ge", "4a", 0.009, 0.5196, 0.3474], ["Ge", "4a", 0.2368, 0.5519, 0.6782], ["Ge", "4a", 0.2373, 0.5622, 0.017], ["Se", "4a", 0.0037, 0.8947, 0.0478], ["Se", "4a", 0.0062, 0.902, 0.2612], ["Se", "4a", 0.0157, 0.115, 0.7647], ["Se", "4a", 0.0201, 0.1176, 0.5406], ["Se", "4a", 0.2374, 0.3662, 0.6422], ["Se", "4a", 0.2406, 0.1282, 0.1505], ["Se", "4a", 0.2402, 0.374, 0.8444], ["Se", "4a", 0.2401, 0.3766, 0.0521]], "relaxed_in": "r²SCAN+rVV10", "starting_structure": "a measured one from the Crystallography Open Database"}, "notes_on_the_results": {"notes": ["Band gap (B3LYP): 2.64 eV, direct, at Γ. r²SCAN+rVV10's own gap is 1.71 eV, and direct."]}, "run_times": {"this_calculation": ["B3LYP single point with band energies (56 atoms, 4 k-points, bands at 3 k-points): 6.9 min on 32 vCPUs (AMD EPYC)."]}}